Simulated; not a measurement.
{"formula": "TlSr2CoO5", "space_group": "Cmc2_1", "property": "relaxed structure and formation energy", "method": {"name": "r²SCAN+U (U = 2.3 eV on Co)", "program": "our DFT code", "known_error": "On oxides and halides with a U in our tests, it missed measured formation enthalpies by 0.03 eV per atom and volumes by 1% on average. Its competing phases and elements may have used any of our builds. Put on one zero, their energies agreed within 0.13 meV per atom in nine of ten, but about one magnetic run in fifty ended in another state."}, "notes": ["A learned potential took the relaxation's first steps, and DFT finished it. No distortion of lower symmetry was looked for, except any that an order of spins or orbitals brings, so the crystal may be unstable against one.", "The values with spin–orbit coupling rest on a further run, with no atom moved and the spins started along c. All the others leave it out. In our tests on six compounds, our DFT code and VASP differed by 0.01 eV per atom on average in the coupling's effect on the formation energy.", "The hull is built from a list of measured and predicted phases of these elements, in the same method. Most of those were relaxed by a learned potential and then loosely by DFT, which in a few left the potential's cell as it was.", "The energies of the metals with a U, and of O₂, F₂ and Cl₂, each have a shift that is fitted to measured formation enthalpies.", "A label such as Sr1 counts that element's sites, in the structure's order.", "Our list of phases has no other structure of this formula, so none was compared.", "Its gap is called direct or indirect in the zone of the magnetic cell, which is twice as large as the crystal's primitive cell and folds its bands.", "In our tests on oxides, the gap in r²SCAN with a U missed measured ones by 0.5 eV on average, and was about as often too wide as too narrow.", "r²SCAN+U can choose the wrong magnetic order, or give one to a crystal that really has none."], "caution": "Some of these results are doubtful; see the notes after them.", "values": {"formation_energy_eV_per_atom": -1.972, "energy_above_hull_meV_per_atom": 37, "band_gap_eV": 1.72, "gap_is_direct": false, "least_direct_gap_eV": 1.88, "density_g_per_cm3": 6.82, "volume_Å3_per_atom": 14.03, "magnetic_order": "antiferromagnetic", "kind_of_order_is_decided_in_this_method": true, "net_moment_μB_per_formula_unit": 0.0, "formation_energy_with_spin_orbit_eV_per_atom": -1.962, "band_gap_with_spin_orbit_eV": 1.72, "dimensions_of_bonding": 3, "is_polar": true, "nearest_neighbours_Å": {"Co–O": 1.78, "Tl–O": 2.29, "Sr–O": 2.5}, "neighbours": {"Tl": "6 O (1 at 2.29, 4 at 2.30 and 1 at 2.35 Å) [TlO₆ octahedron, angles 78 to 100°]", "Sr1": "8 O at 2.50 to 2.88 Å", "Sr2": "7 O at 2.54 to 2.68 Å [2 more O at 3.36 to 3.41 Å]", "Co": "5 O at 1.78 to 2.21 Å [CoO₅ trigonal bipyramid]", "O1": "2 Co at 1.93 Å (126° apart), 1 Tl at 2.35 Å and 1 Sr at 2.61 Å", "O2": "2 Tl at 2.30 Å and 3 Sr (1 at 2.50 and 2 at 2.54 Å)", "O3": "1 Co at 2.15 Å, 2 Tl at 2.30 Å and 3 Sr (1 at 2.68 and 2 at 2.88 Å)", "O4": "1 Co at 2.21 Å, 1 Tl at 2.29 Å (Co–O–Tl 170°) and 4 Sr (2 at 2.60 and 2 at 2.62 Å)", "O5": "1 Co at 1.78 Å and 4 Sr (2 at 2.56 and 2 at 2.57 Å)"}, "shortest_distances_of_other_pairs_Å": {"Tl–Co": 3.19, "Tl–Sr": 3.22, "Sr–Co": 3.23, "Tl–Tl": 3.44, "Sr–Sr": 3.44, "Co–Co": 3.44}, "lowest_mixture_of_other_formulas": [{"formula": "Tl2Sr2O5", "space_group": "Cmc2_1", "share_of_atoms": 0.5, "formation_energy_eV_per_atom": -1.908, "structure_is_from": "the Materials Project"}, {"formula": "Sr3Co2O6", "space_group": "R-3c", "share_of_atoms": 0.306, "formation_energy_eV_per_atom": -2.286, "structure_is_from": "the Materials Project"}, {"formula": "SrCo2O4", "space_group": "Pmmn", "share_of_atoms": 0.194, "formation_energy_eV_per_atom": -1.83, "structure_is_by_analogy": true}], "energy_above_that_mixture_meV_per_atom": 37}, "structure": {"cell": {"a": 3.436, "b": 13.966, "c": 10.529}, "sites": [["Tl", "4a", 0, 0.2086, 0], ["Sr", "4a", 0, 0.1044, 0.3373], ["Sr", "4a", 0, 0.1441, 0.7064], ["Co", "4a", 0, 0.4754, 0.5748], ["O", "4a", 0, 0.0405, -0.006], ["O", "4a", 0, 0.2828, 0.3556], ["O", "4a", 0, 0.3285, 0.6369], ["O", "4a", 0, 0.3719, 0.02], ["O", "4a", 0, 0.49, 0.2372]], "relaxed_in": "r²SCAN+U (U = 2.3 eV on Co)", "before_relaxation": {"source": "a calculated one from the Alexandria database", "space_group": "Cmc2_1", "cell": {"a": 3.489, "b": 14.062, "c": 10.739}, "sites": [["Tl", "4a", 0, 0.206, 0], ["Sr", "4a", 0, 0.1029, 0.3462], ["Sr", "4a", 0, 0.1466, 0.7056], ["Co", "4a", 0, 0.4736, 0.5838], ["O", "4a", 0, 0.0388, 0.0012], ["O", "4a", 0, 0.2821, 0.3555], ["O", "4a", 0, 0.3295, 0.6383], ["O", "4a", 0, 0.3699, 0.0238], ["O", "4a", 0, 0.4895, 0.2419]]}}, "notes_on_the_results": {"notes": ["Through its 6 O, Tl shares edges with 2 Tl, 6 Sr and 2 Co, and corners with 5 Sr and 1 Co. Through its 8 O, Sr1 shares faces with 2 Sr, edges with 3 Tl, 4 Sr and 4 Co, and corners with 3 Tl and 4 Sr. Through its 7 O, Sr2 shares faces with 2 Sr, edges with 3 Tl, 4 Sr and 2 Co, and corners with 2 Tl, 4 Sr and 1 Co. Through its 5 O, Co shares edges with 2 Tl and 6 Sr, and corners with 1 Tl, 1 Sr and 2 Co (Co–O–Co 126°).", "The formation energy is relative to hcp Tl, fcc Sr (ferromagnetic in r²SCAN, unlike the real metal; the moments lower that metal by about 8 meV per Sr atom), Co's fitted energy and O₂'s fitted energy.", "Occupations of the d shells' natural orbitals, out of 1 for each spin, with U = 2.3 eV on Co: Co, majority 1.00 × 2, 0.99 × 3 and minority 0.99, 0.39, 0.28, 0.21, 0.15.", "The electrons with a U may settle in several states, and this is the lowest that a search found in this cell."]}, "run_times": {"relaxation_and_ground_state": ["The learned potential PET-OMat, first guess at the structure, which DFT may not use (18 atoms): 9 s on 4 vCPUs (AMD EPYC).", "Our DFT code, r²SCAN+U single point, 15 runs: from 6 s (18 atoms, 24 k-points, light settings) to 25 s (18 atoms, 81 k-points, spin-polarised) on 4 vCPUs (AMD EPYC), summing to 4.0 min.", "Our DFT code, r²SCAN+U single point, 6 runs (spin-polarised): from 9 s (36 atoms, 24 k-points, light settings) to 85 s (36 atoms, 90 k-points) on 16 vCPUs, summing to 3.4 min.", "Our DFT code, r²SCAN+U search for the lowest filling of the orbitals, 2 runs (spin-polarised, light settings): 16 s (36 atoms, 6 k-points) and 48 s (18 atoms, 12 k-points) on 4 vCPUs (AMD EPYC).", "Our DFT code, r²SCAN+U relaxation, 3 runs: from 10 s (18 atoms, 96 k-points, 2 steps) to 26 s (18 atoms, 40 k-points, spin-polarised, 7 steps) on 16 vCPUs, summing to 60 s.", "Our DFT code, r²SCAN+U relaxation (18 atoms, 40 k-points, 7 steps): 19 s on 4 vCPUs (AMD EPYC).", "Our DFT code, r²SCAN+U single point with band energies, 4 runs (36 atoms, spin-polarised): from 21 s (12 k-points, bands at 13 k-points) to 97 s (90 k-points, bands at 8 k-points) on 16 vCPUs, summing to 3.8 min.", "Our DFT code, r²SCAN+U+SOC single point with band energies (36 atoms, 12 k-points, bands at 13 k-points): 2.0 min on 16 vCPUs (Intel Xeon).", "Together these used 3.1 vCPU-hours."]}}